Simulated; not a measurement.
{"material": "amorphous Nb₂O₅", "defect": "interstitial Na", "method": "These results are calculated by density functional theory, in the hybrid HSE06 unless a key names another functional. The film is modelled by 6 periodic cells, with no surface, which were chosen from 8 for a low energy and a wide gap. First the learned potential PET-MAD-S 1.6 quenched them from the melt at about 60 K/ps, with springs to keep hot anions from pairing. r²SCAN then aged each by keeping whichever of over 100 local disturbances lowered it, and r²SCAN+rVV10 relaxed it to zero stress. Plain r²SCAN then relaxed its atoms once more. Each site is a random hollow of a cell. The film only relaxes about the defect, and isn't melted or annealed with it, so an impurity that was there during growth may be bonded otherwise. The search can move the defect by a bond or more, and to another place at each charge. Our plane-wave PAW DFT code relaxed each charge at fixed volume and spin, first in r²SCAN (500 eV) from distorted starts and from the neighbouring charges' structures, and then in HSE06 (450 eV) from the best of those, at Γ. Spin–orbit coupling and zero-point motion are left out. Charged cells have Kumagai and Oba's correction, and vertical levels that of Gake et al., both in our own code, with the film's dielectric constants from perturbation theory in r²SCAN, at Γ in one to three of its cells.", "known_error": "In our tests, mostly on vacancies, H and main-group guests in oxides and nitrides, a site's thermodynamic level in HSE06 moved by 0.05 eV in VASP at the same structures (root mean square), by 0.2 in a cell four times as large, and by 0.2 with 60% more starts, which moved a mean of six sites by 0.1. Most hardly moved, and a few by 1 eV or more. Those starts moved HSE06's vertical levels by 0.4 eV, and formation energies in both HSE06 and r²SCAN by 0.2, apart from two sites in Si₃N₄. Where we compared them, HSE06's gaps of such cells lay from about 1.5 eV under measured ones (SiO₂ and AlN) to about 1 over (Nb₂O₅), so whether a level near an edge is in a real film's gap isn't settled.", "check_against_measurements": "In HSE06, eleven vertical levels in amorphous oxides were 0.9 eV from measured absorption, photoemission and detrapping energies (root mean square), which misses our bar of 0.6, though an absorption also has the attraction that these leave out. The error in a change was 1.2 eV, against 2.1 for predicting none. HSE06's thermodynamic levels in two silicate glasses failed against redox potentials in melts: under 80% of pairs were in order, and changes were worse than predicting none. A melt compensates each charge and these cells don't, and the errors follow the defect's charge, by about 1 eV for each unit.", "warnings": ["Some of these results are doubtful; see the notes after them."], "definitions": "A level is the Fermi level at which two relaxed charges are equal in energy, whatever barrier lies between them. A vertical level keeps the atoms of its first charge, and has no attraction between electron and hole. Each method's edges are its own highest filled and lowest empty levels of the same cell with nothing added. They can be tail states, and they and the film's own traps can lie on the miscoordinated atoms that a fast quench leaves. U is the level at which a charge gains an electron less that at which it loses one. It is given only at sites where every carrier is on or beside the defect, and the spin on the Na changes in both steps with no bond between anions made or broken, so its mean needn't be the difference of the mean levels. A carrier counts as spread if under about half of it lies in a sphere of 15 atoms' volume. So small a cell can't hold a shallow, hydrogen-like state. A state with no unpaired electron is spin-restricted. Each method has its own state of each charge, which is the lowest that it found, except that one with a spread carrier has to be 0.7 eV lower to count, and one with a carrier trapped elsewhere 0.5 eV. Charges that weren't tried can be lower, as the film itself can trap further carriers. A bond is any contact within 0.45 Å of the covalent radii's sum that no third atom bridges at over 80°. Formation energies have the Fermi level at the method's own valence edge, and exchange atoms with bcc Na. They leave out what the glass itself gained, where undoing the defect shows a gain. If the Na held all the change, its formal valence would be the charge.", "charges_tried": ["+1", "0"], "sites": 6, "levels": [{"charges": "+1/0", "above_valence_edge_in_hse06_ev": {"mean": 3.91, "standard_deviation": 0.09, "sites": 6}, "below_conduction_edge_in_hse06_ev": {"mean": 0.4, "standard_deviation": 0.05, "sites": 6}, "above_valence_edge_by_site_in_hse06_ev": [3.87, 3.9, 4.08, 3.87, 3.89, 3.85], "above_valence_edge_in_r2scan_ev": {"mean": 3.11, "standard_deviation": 0.09, "sites": 6}, "notes_on_hse06": ["At all 6 sites a carrier lies mainly on the film's atoms beyond the defect's first neighbours at charge 0, in a trap that the film has anyway or that the defect made."]}], "states_in_hse06": [{"charge": "+1", "sites_where_it_is_the_lowest_of_the_charges_tried_somewhere_in_the_gap": 6, "sites_by_unpaired_electrons": {"0": 6}, "bonds_of_the_added_Na": {"O": {"mean_number": 4.7, "mean_length_angstrom": 2.5}}, "formation_energy_in_r2scan_ev": {"mean": -4.85, "standard_deviation": 0.34, "sites": 6}}, {"charge": "0", "sites_by_where_its_carriers_lie": {"some trapped elsewhere in the film": 6}, "sites_where_it_is_the_lowest_of_the_charges_tried_somewhere_in_the_gap": 6, "sites_by_unpaired_electrons": {"1": 6}, "sites_by_element_with_most_spin": {"Nb": 6}, "spin_on_the_added_Na_where_the_state_has_unpaired_electrons": {"mean": 0.0, "standard_deviation": 0.0, "sites": 6}, "bonds_of_the_added_Na": {"O": {"mean_number": 4.8, "mean_length_angstrom": 2.5}}, "formation_energy_in_r2scan_ev": {"mean": -1.75, "standard_deviation": 0.3, "sites": 6}}], "film": {"cells": 6, "atoms_in_a_cell": {"Nb": 30, "O": 75}, "atoms_of_all_its_cells_by_number_of_bonds_in_r2scan": {"Nb": {"4": 2, "5": 55, "6": 112, "7": 11}, "O": {"1": 3, "2": 316, "3": 127, "4": 4}}, "density_in_r2scan_rvv10_g_per_cm3": 4.32, "static_dielectric_constant_in_r2scan": 28.46, "electronic_dielectric_constant_in_r2scan": 4.97, "gap_in_hse06_ev": 4.31, "gap_in_r2scan_ev": 3.21, "cells_found_to_trap_one_hole_stably_with_nothing_added_in_hse06": "6 of 6", "level_of_that_hole_above_valence_edge_in_hse06_ev": {"mean": 1.13, "standard_deviation": 0.15, "sites": 6}, "cells_found_to_trap_one_electron_stably_with_nothing_added_in_hse06": "6 of 6", "level_of_that_electron_above_valence_edge_in_hse06_ev": {"mean": 3.94, "standard_deviation": 0.12, "sites": 6}}, "notes_on_the_results": {"warnings": ["A later check found that this learned potential's quench tends to leave Nb₂O₅ too open. We haven't tested how that affects the defects."]}, "run_times": ["a batch of r²SCAN relaxations in our DFT code, 45 runs (105 to 106 atoms): 14 to 707 s each on 16 vCPUs (AMD EPYC, Intel Xeon).", "a batch of HSE06 relaxations in our DFT code, 26 runs (105 to 106 atoms): 44 to 704 s each on 16 vCPUs (AMD EPYC)."]}